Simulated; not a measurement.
{"formula": "TlAlO2", "space_group": "Fd-3m", "property": "electric field gradients and quadrupole couplings", "method": {"name": "r²SCAN", "program": "dft", "known_error": "In our tests on 74 crystals, 83 quadrupole couplings of various elements lay typically 10% from the measured ones, and within 25% four times in five, though small ones can be far off."}, "notes": ["The gradients are for atoms at rest. Vzz is the tensor's principal value of largest size. A coupling is the size of eQVzz/h, for the isotope's tabulated quadrupole moment Q (Stone, IAEA, INDC(NDS)-0833, 2021).", "Spin–orbit coupling is left out, which can move the gradients at and beside Tl. In our tests it moved some heavy elements' by next to nothing, and Bi's in Bi₂Se₃ by over half.", "The remaining notes are on the crystal's structure and ground state.", "A real form can lie above another if it is made at high pressure or temperature. DFT can also misrank two forms, as r²SCAN puts rutile above anatase, and hcp Co above bcc.", "The gap in r²SCAN is typically 20 to 30% too narrow, by our tests.", "With spin–orbit coupling a gap in r²SCAN is usually too narrow, so it needn't be nearer the real one than the gap without."], "caution": "The crystal's structure or ground state is in some doubt; see the notes after the results.", "values": {"sites": {"Tl": {"Vzz_1e21_V_per_m2": 0.0}, "Al": {"Vzz_1e21_V_per_m2": 0.0}, "O": {"Vzz_1e21_V_per_m2": 1.76, "asymmetry": 0.0, "Vzz_axis": "along ⟨111⟩ (towards a neighbouring Al)", "isotope": "17O", "quadrupole_coupling_size_MHz": 1.09, "highest_NQR_line_MHz": 0.326}}}, "structure": {"origin_choice": 2, "cell": {"a": 7.997}, "sites": [["Tl", "8a", 0.125, 0.125, 0.125], ["Al", "8b", 0.375, 0.375, 0.375], ["O", "16d", 0.5, 0.5, 0.5]], "relaxed_in": "r²SCAN", "starting_structure": "a measured one from the Crystallography Open Database"}, "ground_state": {"method": "r²SCAN", "program": "dft", "energy_above_hull_meV_per_atom": 58, "magnetic_order": "none"}, "notes_on_the_results": {"notes": ["Among the atoms of O, Vzz lies along 4 different directions.", "By Löwdin's projections, O's p orbital along the axis of Vzz holds 1.69 electrons, and the two across it 1.76 each on average. These counts move charge from anions to cations, so they compare only between sites with like neighbours, and to about 0.03 electron. In our tests an imbalance of under 0.2 electron followed the gradient poorly.", "The remaining notes are on the crystal's structure and ground state.", "Its volume ends 7% larger than in the measured structure from which it began, which is beyond the usual error.", "The crystal's relaxation began in space group R-3m with 8 atoms in the primitive cell, and ended within 0.03 Å of the higher symmetry of space group Fd-3m.", "The crystal lies 58 meV per atom above another structure of this formula, one from Alexandria in space group R32."]}, "run_times": {"this_property": ["r²SCAN single point with electric field gradients (8 atoms, 7×7×7 k-mesh): 7 s on 4 vCPUs (AMD EPYC).", "r²SCAN single point (8 atoms, 7×7×7 k-mesh): 8 s on 4 vCPUs (AMD EPYC).", "Together these used 60 vCPU-seconds."]}}